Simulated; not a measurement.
{"formula": "Ag6AuSb", "space_group": "P-1", "property": "electric field gradients and quadrupole couplings", "method": {"name": "r²SCAN", "program": "dft", "known_error": "These runs use's own PAW data, which differ from the ground state's."}, "notes": ["The gradients are for atoms at rest. Vzz is the tensor's principal value of largest size. A coupling is the size of eQVzz/h, for the isotope's tabulated quadrupole moment Q (Stone, IAEA, INDC(NDS)-0833, 2021). A site's number counts its element's sites in the structure's order.", "Spin–orbit coupling is left out, which can move the gradients at and beside Au and Sb. In our tests it moved some heavy elements' by next to nothing, and Bi's in Bi₂Se₃ by over half.", "The remaining notes are on the crystal's structure and ground state.", "The crystal's structure is within 0.1 Å of space group R-3."], "caution": "Some of these results are doubtful; see the notes after them.", "structure": {"cell": {"a": 5.337, "b": 5.346, "c": 5.353, "alpha": 94.46, "beta": 94.7, "gamma": 94.89}, "sites": [["Ag", "2i", 0.0336, 0.4575, 0.7523], ["Ag", "2i", 0.2478, 0.9647, 0.5445], ["Ag", "2i", 0.4574, 0.7519, 0.0342], ["Au", "1a", 0, 0, 0], ["Sb", "1h", 0.5, 0.5, 0.5]], "relaxed_in": "r²SCAN", "starting_structure": "a calculated one from the Alexandria database"}, "values": {"sites": {"Ag1": {"Vzz_1e21_V_per_m2": 2.56, "asymmetry": 0.38}, "Ag2": {"Vzz_1e21_V_per_m2": 2.5, "asymmetry": 0.35}, "Ag3": {"Vzz_1e21_V_per_m2": 2.64, "asymmetry": 0.34}, "Au": {"Vzz_1e21_V_per_m2": 14.4, "asymmetry": 0.04, "Vzz_axis": "at 76° to its shortest bond (to Ag)", "isotope": "197Au", "quadrupole_coupling_size_MHz": 191, "highest_NQR_line_MHz": 95.3}, "Sb": {"Vzz_1e21_V_per_m2": -1.6, "asymmetry": 0.19, "isotope": "121Sb", "quadrupole_coupling_size_MHz": 21.1, "highest_NQR_line_MHz": 6.27}}}, "ground_state": {"method": "r²SCAN", "program": "dft", "energy_above_hull_meV_per_atom": 95, "magnetic_order": "none"}, "notes_on_the_results": {"notes": ["By Löwdin's projections in the DFT code, Au's d orbitals hold 9.82 electrons, and dxy + dx²−y² − (dxz + dyz)/2 − dz² is −0.03, with z along the axis of Vzz. These counts move charge from anions to cations, so they compare only between sites with like neighbours, and to about 0.03 electron. A positive imbalance makes Vzz more positive, but uneven p orbitals, which aren't counted, often outweigh it.", "The gradient at Au is less sure than the known error says. Those of linear gold(I) were 11 to 38% too small, and those of square-planar gold(III) up to 1.9 mm/s off, most of all where the measured one is near zero.", "At Ag1, Ag2, Ag3 and Sb, a coarser mesh of k-points may change the gradient by up to a quarter, or by 0.04 × 10²¹ V/m² where it is small.", "The remaining notes are on the crystal's structure and ground state.", "Another structure of this formula, one from Alexandria in space group P4/mmm, lies 50 meV per atom below the crystal."]}, "run_times": {"this_property": ["r²SCAN single point with electric field gradients (8 atoms, 2,880 k-points): 2.9 min on 16 vCPUs (Intel Xeon).", "r²SCAN single point with electric field gradients on a coarser k-mesh as a check (8 atoms, 1,344 k-points): 35 s on 16 vCPUs (Intel Xeon).", "r²SCAN single point (8 atoms, 600 k-points): 33 s on 16 vCPUs (Intel Xeon).", "Together these used 64 vCPU-minutes."]}}